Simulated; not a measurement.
{"formula": "Sc3Ir2Ag", "space_group": "P4/mmm", "property": "electric field gradients and quadrupole couplings", "method": {"name": "r²SCAN", "program": "dft", "known_error": "These runs use's own PAW data, which differ from the ground state's."}, "notes": ["The gradients are for atoms at rest. Vzz is the tensor's principal value of largest size. A coupling is the size of eQVzz/h, for the isotope's tabulated quadrupole moment Q (Stone, IAEA, INDC(NDS)-0833, 2021). A site's number counts its element's sites in the structure's order.", "Spin–orbit coupling is left out, which can move the gradients at and beside Ir. In our tests it moved some heavy elements' by next to nothing, and Bi's in Bi₂Se₃ by over half."], "caution": "Some of these results are doubtful; see the notes after them.", "values": {"sites": {"Sc1": {"Vzz_1e21_V_per_m2": -0.67, "asymmetry": 0.0, "isotope": "45Sc", "quadrupole_coupling_size_MHz": 3.54, "highest_NQR_line_MHz": 0.759}, "Sc2": {"Vzz_1e21_V_per_m2": -0.36, "asymmetry": 0.0, "isotope": "45Sc", "quadrupole_coupling_size_MHz": 1.89, "highest_NQR_line_MHz": 0.405}, "Ir": {"Vzz_1e21_V_per_m2": 1.44, "asymmetry": 0.0, "Vzz_axis": "along c", "isotope": "191Ir", "quadrupole_coupling_size_MHz": 28.4, "highest_NQR_line_MHz": 14.2}, "Ag": {"Vzz_1e21_V_per_m2": 2.49, "asymmetry": 0.0}}}, "structure": {"cell": {"a": 3.172, "c": 10.565}, "sites": [["Sc", "1a", 0, 0, 0], ["Sc", "2g", 0, 0, 0.3119], ["Ir", "2h", 0.5, 0.5, 0.1597], ["Ag", "1d", 0.5, 0.5, 0.5]], "relaxed_in": "r²SCAN", "starting_structure": "a guess, made by putting other elements into another crystal's structure, and relaxing or resizing it with learned potentials"}, "ground_state": {"method": "r²SCAN", "program": "dft", "energy_above_hull_meV_per_atom": 0, "magnetic_order": "none"}, "notes_on_the_results": {"notes": ["At Ir, a coarser mesh of k-points changes the gradient by 15%.", "By Löwdin's projections in the DFT code, Ir's d orbitals hold 8.11 electrons, and dxy + dx²−y² − (dxz + dyz)/2 − dz² is −0.07, with z along the axis of Vzz. These counts move charge from anions to cations, so they compare only between sites with like neighbours, and to about 0.03 electron. A positive imbalance makes Vzz more positive, but uneven p orbitals, which aren't counted, often outweigh it.", "The gradient at Ir is less sure than the known error says.", "At Sc1, Sc2 and Ag, a coarser mesh of k-points may change the gradient by up to a quarter, or by 0.04 × 10²¹ V/m² where it is small."]}, "run_times": {"this_property": ["r²SCAN single point with electric field gradients (6 atoms, 3,610 k-points): 38 s on 4 vCPUs (Intel Xeon).", "r²SCAN single point with electric field gradients on a coarser k-mesh as a check (6 atoms, 1,734 k-points): 40 s on 4 vCPUs (Intel Xeon).", "r²SCAN single point (6 atoms, 864 k-points): 14 s on 4 vCPUs (AMD EPYC).", "Together these used 6.1 vCPU-minutes."]}}